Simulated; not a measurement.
{"formula": "LuWO4Cl", "space_group": "P-1", "property": "surface energy and band edges", "of": {"face": "(0 0 1)", "termination": "O, with W at 1.74 Å beneath it as cut"}, "method": {"name": "r²SCAN on a slab, with HSE06 for the band edges that are marked so", "program": "dft", "known_error": "In our tests on ten faces, ionisation energies were on average 0.4 eV off in HSE06 and 0.8 in r²SCAN, and up to 1.1 and 1.7 too low (MgO), and seven faces' affinities 0.3 and 0.4 eV off on average, and up to 0.9 and 1.2; the surface energy is untested."}, "notes": ["The cut isn't flat, but goes round some atoms.", "The cut breaks 5.5 Lu–O (2.21 Å) bonds per nm², for the two new faces together.", "The slab is bare and stoichiometric. A learned potential (PET-OMat) chose its cut and starting positions, from which r²SCAN relaxed it, with its middle held. A reconstruction may have been missed.", "The values leave out spin–orbit coupling.", "The remaining notes are on the crystal's structure and ground state.", "In a wide-gap oxide of Ti, V, Nb, Ta, Mo or W, the gap in r²SCAN is typically 0 to 15% below the measured edge of absorption, by our tests."], "caution": "Some of these results are doubtful; see the notes after them.", "values": {"surface_energy_J_per_m2": null, "ionisation_energy_eV": 8.58, "electron_affinity_eV": 4.71, "ionisation_energy_hse06_eV": 9.21, "electron_affinity_hse06_eV": 4.42, "gap_at_face_eV": 3.87, "tensile_surface_stress_averaged_over_directions_N_per_m": 0.8, "outer_atoms_move_out_from_slab_middle_A": {"O": -0.09}}, "structure": {"cell": {"a": 5.891, "b": 6.51, "c": 6.862, "alpha": 73.56, "beta": 76.96, "gamma": 70.64}, "sites": [["Lu", "2i", 0.2422, 0.2008, 0.3679], ["W", "2i", 0.3814, 0.3561, 0.7644], ["O", "2i", 0.0909, 0.5218, 0.701], ["O", "2i", 0.3594, 0.252, 0.0319], ["O", "2i", 0.4182, 0.4749, 0.3116], ["O", "2i", 0.4746, 0.1294, 0.6313], ["Cl", "2i", -0.0015, 0.0329, 0.7293]], "relaxed_in": "r²SCAN", "starting_structure": "a calculated one from the Materials Project", "slab": {"atoms": 42, "thickness_A": 19.5, "surface_cell": {"a": 5.89, "b": 6.51, "gamma": 70.6}}}, "ground_state": {"method": "r²SCAN", "program": "dft", "energy_above_hull_meV_per_atom": 0, "magnetic_order": "none"}, "notes_on_the_results": {"notes": ["Relaxed in a learned potential, the crystal would itself distort in this face's cell. That may have lowered the surface energy by up to 0.47 J/m², so it isn't given as a value. The slab's free planes may have distorted too, so its other values are less sure."]}, "run_times": {"this_property": ["The learned potential PET-OMat, first guess at the structure, which DFT may not use (14 atoms): 13 s on 4 vCPUs (AMD EPYC).", "The learned potential PET-OMat, screening and relaxations of candidate slabs, 3 runs (at most 128 atoms): from 96 s (1 face) to 7.6 min (14 faces) on 16 vCPUs (AMD EPYC), summing to 11 min.", "r²SCAN relaxation in a fixed cell, 6 runs (9 k-points, cell with vacuum): from 24 s (28 atoms, 8 steps) to 40 s (42 atoms, 9 steps) on 16 vCPUs (AMD EPYC), summing to 2.9 min.", "r²SCAN single point, 6 runs (cell with vacuum): from 15 s (28 atoms, 12 k-points) to 31 s (70 atoms, 9 k-points) on 16 vCPUs (AMD EPYC), summing to 2.0 min.", "r²SCAN single point, 6 runs: from 20 s (14 atoms, 54 k-points) to 34 s (42 atoms, 4 k-points, cell with vacuum) on 4 vCPUs (AMD EPYC), summing to 2.5 min.", "r²SCAN single point with band energies, 3 runs (cell with vacuum): from 32 s (42 atoms, 12 k-points, bands at 29 k-points) to 67 s (70 atoms, 9 k-points, bands at 20 k-points) on 16 vCPUs (AMD EPYC), summing to 2.3 min.", "r²SCAN single point with band energies, 2 runs (14 atoms, bands at 1 k-point): 11 s (24 k-points) and 12 s (36 k-points) on 4 vCPUs (AMD EPYC).", "HSE06 single point with band energies (14 atoms, 24 k-points, bands at 7 k-points): 15 s on 16 vCPUs (AMD EPYC).", "HSE06 single point, 3 runs (cell with vacuum): from 42 s (28 atoms, 6 k-points) to 55 s (42 atoms, 4 k-points) on 16 vCPUs (AMD EPYC), summing to 2.4 min.", "Together these used 5.8 vCPU-hours.", "These runs were for 3 cuts of its faces together."]}}